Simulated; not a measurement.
{"formula": "K2CaVCl6", "space_group": "Fm-3m", "property": "refractive index and optical absorption", "method": {"name": "r²SCAN+U+rVV10 by independent particles, moved to HSE06's gap, without excitons, local fields, phonons or spin–orbit coupling", "program": "dft", "known_error": "We have no test on magnets, and in our tests on 54 other crystals with direct gaps over 1.2 eV, it missed the refractive index measured below the gap by 3% on average."}, "notes": ["In a magnet one shift for all transitions is crude, and those within an ion's own shell, which colour many such crystals, are missing. Its magnetic order, with its orbitals, has less symmetry than the given structure, and so adds to any difference between polarisations. Domains, or warmth, would average that part out.", "The onsets share the error of HSE06's gap. In our tests on 44 magnetic insulators of 3d metals, HSE06 missed the measured gap, mostly an edge of absorption, by 0.7 eV on average, and was usually too wide.", "The remaining notes are on the crystal's structure and ground state.", "In our tests on five chlorides and bromides, the gap in r²SCAN with a U was up to 1.5 eV too narrow.", "r²SCAN+U+rVV10 can choose the wrong magnetic order, or give one to a crystal that really has none."], "caution": "Some of these results are doubtful; see the notes after them.", "values": {"refractive_index_at_long_wavelengths": 1.67, "electronic_permittivity": 2.79, "refractive_index_at_589_nm": 1.69, "abbe_number": 44, "onset_of_direct_absorption_at_1_per_μm_eV": 5.22, "onset_above_band_gap_eV": 1.06, "onset_of_direct_absorption_at_10_per_μm_eV": 5.36, "direct_absorption_at_589_nm_per_μm": 0, "efficiency_of_an_ideal_solar_cell_0.5_μm_thick_by_direct_absorption_percent": 0.0}, "structure": {"cell": {"a": 10.229}, "sites": [["K", "8c", 0.25, 0.25, 0.25], ["Ca", "4a", 0, 0, 0], ["V", "4b", 0.5, 0.5, 0.5], ["Cl", "24e", 0.259, 0, 0]], "relaxed_in": "r²SCAN+U+rVV10 (U = 1 eV on V)", "starting_structure": "a calculated one from the Alexandria database"}, "ground_state": {"method": "r²SCAN+U+rVV10", "program": "dft", "energy_above_hull_meV_per_atom": 47, "magnetic_order": "antiferromagnetic"}, "notes_on_the_results": {"notes": ["Every transition is moved up by 1.07 eV, which makes the least direct gap 4.27 eV, as in HSE06. The band gap in HSE06 is 4.16 eV, and without phonons nothing is absorbed between the two.", "The transition across r²SCAN+U+rVV10's least direct gap is forbidden or nearly so: its Kane energy 2|p|²/m is under 0.01 eV. The first transition at that point whose mean Kane energy is 1 eV or more lies 2.79 eV higher.", "Direct absorption that is under 1 per μm, but can still matter in a thick piece, begins at the least direct gap of 4.27 eV.", "The polarisations' onsets lie close together: their spread, from where one reaches 1 per μm to where all do, is 0.02 eV.", "Up to 11 eV, the mean ε₂, smoothed by 0.1 eV, has 5 peaks, of which the lowest in energy and the most prominent are 0.47 at 5.4 eV, 0.74 at 6.0 eV, 4.2 at 8.5 eV and 3.9 at 9.8 eV.", "The order of its spins splits polarisations that the given structure makes alike, so the spread of the onsets is unsure, and the birefringence may owe something to that order."]}, "run_times": {"this_property": ["HSE06 single point with band energies (20 atoms, 18 k-points, bands at 5 k-points, spin-polarised): 57 s on 16 vCPUs (Intel Xeon).", "r²SCAN+U+rVV10 single point with independent-particle optics (20 atoms, 108 k-points, 199 bands, k·p interpolation between the k-points, spin-polarised): 1.8 min on 16 vCPUs (Intel Xeon).", "r²SCAN+U+rVV10 single point with independent-particle optics (20 atoms, 108 k-points, 1 k-point for the optics, 62 empty bands, spin-polarised): 61 s on 16 vCPUs (Intel Xeon).", "Together these used 61 vCPU-minutes."]}}